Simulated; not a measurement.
{"formula": "Cs2Zn2O3", "space_group": "C2/m", "property": "orbital make-up of the electronic states", "method": {"name": "r²SCAN, with Löwdin's projections of the states", "program": "our DFT code", "known_error": "In our tests on 61 crystals, our DFT code and VASP agreed within 0.05 eV on a centre and 1 point on a share nine times in ten, but another choice of orbitals often changes a share by 10 to 60% of itself, and typically moves a centre by 0.1 eV, or by 0.3 for an early metal's d and 0.7 for a metal's p."}, "notes": ["Our DFT code projects the states on free atoms' orbitals, made orthogonal by Löwdin's method, and our own script averages over energy, so counts and shares are approximate.", "A shell's centre is the mean energy of the middle 80% of its filled states, over all its element's atoms, and its marks are the means around their 10% and 90% points. Its count includes its share of the bonds, so a formally empty shell has one too.", "What a shell has below the lowest energy that is counted, as in the 2s bands of N, O and F, is left out, so its count can be short.", "In our tests against measurement (in arXiv:1505.05245 and arXiv:2007.11150), r²SCAN put the d states of Zn and Cd 1.6 to 3.2 eV too high.", "Energies are from the valence-band top, and states are counted down to −12 eV, or −17 for Cs 5p and Zn 3d. A shell may have gaps between its marks, so its centre is a mean and needn't be a level. Weight in a distant band can pull a mark far out, and the centre too.", "The shares of the highest filled and the lowest empty state are means over any states that are degenerate with them. Those within 0.3 eV can differ, since a flatter band nearby can outweigh that state.", "The empty d shell of Cs isn't projected on, so the other atoms' shares take in part of that weight.", "These states are calculated without spin–orbit coupling, which would split Cs 5p.", "The remaining notes are on the crystal's structure and ground state.", "The gap of an oxide of Zn, Cd, In or tetravalent Sn in r²SCAN is often half the real one."], "caution": "Some of these results are doubtful; see the notes after them.", "values": {"filled_shells": {"Cs 5p": {"electrons_per_atom": 5.9, "centre_eV": -8.13, "lower_mark_eV": -9.0, "upper_mark_eV": -7.0}, "Zn 3d": {"electrons_per_atom": 9.9, "centre_eV": -4.91, "lower_mark_eV": -5.6, "upper_mark_eV": -3.0}, "O 2p": {"electrons_per_atom": 5.4, "centre_eV": -1.82, "lower_mark_eV": -5.2, "upper_mark_eV": -0.3}}, "shares_within_0.3_eV_of_the_valence_band_top_percent": {"O 2p": 84, "Zn 3d": 12, "the rest": 4}, "shares_within_0.3_eV_of_the_conduction_band_bottom_percent": {"O 2p": 9, "Zn 3d": 1, "the rest": 90}, "shares_of_the_highest_filled_state_percent": {"O 2p": 81, "Zn 3d": 16, "the rest": 3}, "shares_of_the_lowest_empty_state_percent": {"O 2p": 6, "Zn 3d": 1, "the rest": 93}}, "structure": {"cell": {"a": 11.292, "b": 3.566, "c": 7.732, "beta": 123.09}, "sites": [["Cs", "4i", 0.4342, 0, 0.6681], ["Zn", "4i", 0.1915, 0, 0.0712], ["O", "2a", 0, 0, 0], ["O", "4i", 0.2099, 0, 0.8183]], "relaxed_in": "r²SCAN", "starting_structure": "a calculated one from the Alexandria database"}, "ground_state": {"method": "r²SCAN", "program": "our DFT code", "energy_above_hull_meV_per_atom": 21, "magnetic_order": "none"}, "notes_on_the_results": {"notes": ["The highest energy at which Cs 5p holds most of the states is −6.91 eV, and the next band begins 1.05 eV above that.", "The rest of the states lies in shells that aren't named, such as most elements' outer s, or in no orbital, as between the atoms. At the conduction-band bottom it is so large that the named shells are a poor description. Most metals' empty p shells aren't projected on, so their neighbours' counts and shares take in part of that weight.", "The remaining notes are on the crystal's structure and ground state.", "Learned potentials relaxed some other structures of this formula and put them higher, and DFT didn't calculate them, so one may still be lower."]}, "run_times": {"this_property": ["Our DFT code, r²SCAN single point with density of states (7 atoms, 8×8×8 k-mesh, 17×17×17 k-mesh for the density of states): 44 s on 16 vCPUs (Intel Xeon)."]}}